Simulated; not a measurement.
{"formula": "Pd4BiAs2", "space_group": "P4_2/mnm", "property": "Bader charges", "method": {"name": "r²SCAN, with Bader's analysis of the density", "program": "our DFT code", "known_error": "In our tests on over 100 crystals, our DFT code's and VASP's mean charges of an element differed by 0.01 e in the median, and by about 0.3 e at most, in perchlorates, where our DFT code's match a calculation with all the electrons."}, "notes": ["A Bader charge is not an oxidation state: in a salt it's usually smaller, and in an alloy it also counts how the atoms share the space.", "Our own script averages the atoms' charges, and gives any maximum of the density on a bond between two like atoms of a non-metal or metalloid to those atoms.", "Electrons between the atoms, as in an electride, count as an atom's unless the density has a maximum there.", "The values leave out spin–orbit coupling."], "values": {"mean_charges_e": {"Pd": -0.16, "Bi": 0.68, "As": -0.01}, "mean_basin_volumes_Å3": {"Pd": 17.6, "Bi": 22.3, "As": 16.1}}, "structure": {"cell": {"a": 8.486, "c": 3.465}, "sites": [["Pd", "8i", 0.1969, 0.5514, 0], ["Bi", "2a", 0, 0, 0], ["As", "4f", 0.2644, 0.2644, 0]], "relaxed_in": "r²SCAN", "starting_structure": "a calculated one from the Alexandria database"}, "ground_state": {"method": "r²SCAN", "program": "our DFT code", "energy_above_hull_meV_per_atom": 101, "magnetic_order": "none"}, "run_times": {"this_property": ["Our DFT code, r²SCAN single point with Bader charges (14 atoms, 350 k-points): 71 s on 4 vCPUs (Intel Xeon)."]}}